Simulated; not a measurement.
{"material": "amorphous Hf₀.₇Ge₀.₃O₂ on 4H-SiC", "family": "amorphous insulators on GaN and silicon carbide", "design": {"channel": "4H-SiC", "host": "Hf", "guest": "Ge", "share": 0.3, "nitrogen": 0}, "what": "one cell of amorphous Hf₀.₇Ge₀.₃O₂", "formula": "Hf24Ge10O68", "method": "Quenched from the melt with the learned potential PET-MAD, which also gave the vibrations, and relaxed with its cell in r²SCAN (our DFT code). The gap with vibrations is from one snapshot, so its difference from the gap at rest is noisy. A gap is at Γ. It passes over one filled level for every 20 anions, and up to as many empty ones that are spread over fewer than ten atoms. The optical permittivity is from r²SCAN in VASP.", "check_against_measurements": {"summary": "Barriers for holes were compared with 18 photoemission values from three groups, mostly of simple oxides on GaN. A change of insulator within one group's values was 0.63 eV off, against 1.03 eV for predicting no change, but among the metal oxides alone it was hardly better than predicting no change. Barriers for electrons failed the same check (1.6 eV off, no better than no change), and oxynitrides, the interface's own dipole and the other properties are unchecked.", "properties": {"barrier for holes": {"bar": "missed, with an error in a change of 0.63 eV, where 0.5 was allowed and predicting no change gives 1.03", "least_change_taken_as_resolved": "0.65 eV"}}, "failed": {"barrier for electrons": "an error in a change of 1.63 eV, against a bar of 0.50 and 1.60 for predicting no change"}}, "known_limit": "Against 12 measured cases on GaN and SiC, ten of this method's conduction edges were within about 0.8 eV, as often high as low. MgO's was about 3 eV too low, and that of an oxide of Al and Ti 1.5 eV too high. So a change in the barrier for electrons between insulators was no better than predicting none.", "caveats": ["By our own rule, a cell is partly crystallised if its cations' strongest Bragg peak is over half a perfect crystal's. Glassy ones have 0.15 to 0.4 of it, and some lie between.", "The hybrid's gaps of these glasses can miss those of real films by about 2 eV either way. Silica's is 9.9 eV against a measured 8.9 (Afanas'ev and Stesmans, 2000), and MgO's barriers on GaN are 2.3 eV for holes and 0.1 for electrons, against a measured 1.2 and 2.8 (Supardan and colleagues, 2019)."], "quench_ps": 13.8, "partly_crystallised": false, "density_g_cm3": 7.615, "optical_permittivity_zz": 3.747, "gap_ev": {"r2scan": 4.269, "hse06": 5.391, "dielectric_dependent_pbe0": 6.31, "dielectric_dependent_pbe0_with_vibrations": 6.128}, "cations": {"Ge": {"anions_around": 4.5, "median_bond_angstrom": 1.787}, "Hf": {"anions_around": 6.333, "median_bond_angstrom": 2.114}}, "largest_force_left_ev_angstrom": 0.035, "structure_from_learned_potential": {"lattice_angstrom": [[11.019, 0.0, 0.0], [0.0, 11.019, 0.0], [0.0, 0.0, 11.019]], "sites_fractional": [["O", 0.2568, 0.5434, 0.6082], ["O", 0.1051, 0.782, 0.7584], ["O", 0.4746, 0.6723, 0.7183], ["O", 0.5874, 0.8353, 0.5041], ["Hf", 0.6727, 0.076, 0.0218], ["O", 0.3052, 0.9439, 0.3325], ["O", 0.3451, 0.2213, 0.9361], ["O", 0.66, 0.3987, 0.1676], ["O", 0.0641, 0.6473, 0.9809], ["Hf", 0.1834, 0.2119, 0.8501], ["Ge", 0.8215, 0.8295, 0.8897], ["Ge", 0.8066, 0.4025, 0.6233], ["O", 0.0481, 0.2998, 0.7505], ["O", 0.6813, 0.74, 0.2675], ["Ge", 0.4836, 0.2644, 0.8779], ["O", 0.0549, 0.5509, 0.7351], ["O", 0.7566, 0.5024, 0.9929], ["Ge", 0.5617, 0.4373, 0.4954], ["Hf", 0.9761, 0.0516, 0.9719], ["O", 0.844, 0.7391, 0.5215], ["O", 0.352, 0.5578, 0.3389], ["O", 0.9427, 0.4657, 0.5703], ["O", 0.8998, 0.6965, 0.1312], ["O", 0.7893, 0.9944, 0.9057], ["Hf", 0.4482, 0.8359, 0.6506], ["O", 0.2759, 0.5951, 0.8728], ["Hf", 0.8586, 0.7384, 0.3349], ["Hf", 0.6962, 0.2991, 0.3154], ["O", 0.1594, 0.3267, 0.2313], ["O", 0.1518, 0.6166, 0.1967], ["O", 0.8345, 0.0628, 0.6136], ["O", 0.7775, 0.1459, 0.3808], ["O", 0.3454, 0.8929, 0.7971], ["O", 0.1503, 0.478, 0.4141], ["Hf", 0.3857, 0.5244, 0.7466], ["Ge", 0.2569, 0.6161, 0.4638], ["O", 0.3403, 0.1862, 0.2865], ["Ge", 0.931, 0.1846, 0.6912], ["Hf", 0.0635, 0.7951, 0.1143], ["Hf", 0.5266, 0.72, 0.3854], ["Hf", 0.1234, 0.4035, 0.6103], ["O", 0.5983, 0.9247, 0.7059], ["Hf", 0.9416, 0.076, 0.4515], ["O", 0.9631, 0.8643, 0.9638], ["O", 0.0493, 0.9621, 0.5555], ["Hf", 0.5985, 0.8066, 0.1133], ["Hf", 0.3313, 0.9354, 0.9798], ["Hf", 0.1609, 0.8954, 0.4255], ["Hf", 0.0402, 0.4817, 0.2583], ["O", 0.4923, 0.4289, 0.8758], ["O", 0.844, 0.1748, 0.0292], ["O", 0.8075, 0.2824, 0.7266], ["O", 0.063, 0.9879, 0.1207], ["O", 0.2635, 0.3078, 0.5002], ["O", 0.4721, 0.4054, 0.6173], ["O", 0.8738, 0.6631, 0.8618], ["O", 0.8306, 0.8205, 0.7291], ["O", 0.7068, 0.3577, 0.5026], ["O", 0.244, 0.1233, 0.696], ["O", 0.0087, 0.0812, 0.7879], ["O", 0.0167, 0.828, 0.2929], ["O", 0.8, 0.9313, 0.3968], ["Hf", 0.3332, 0.6327, 0.15], ["Ge", 0.9002, 0.5942, 0.0052], ["O", 0.6099, 0.5727, 0.441], ["Hf", 0.307, 0.3646, 0.333], ["O", 0.5114, 0.3461, 0.373], ["O", 0.7501, 0.5365, 0.6835], ["O", 0.0921, 0.2001, 0.016], ["O", 0.9128, 0.5705, 0.3399], ["O", 0.4448, 0.1041, 0.4996], ["O", 0.5056, 0.6551, 0.039], ["O", 0.5232, 0.9558, 0.0195], ["O", 0.6073, 0.2434, 0.9752], ["O", 0.7045, 0.7723, 0.9771], ["O", 0.5465, 0.9781, 0.3067], ["O", 0.5085, 0.196, 0.7412], ["O", 0.7336, 0.9503, 0.1528], ["O", 0.6543, 0.1597, 0.1992], ["O", 0.0863, 0.0727, 0.3419], ["Ge", 0.4118, 0.0568, 0.3522], ["Hf", 0.8223, 0.3477, 0.0807], ["O", 0.2702, 0.3533, 0.7407], ["O", 0.3847, 0.7165, 0.4991], ["O", 0.9682, 0.4578, 0.0734], ["O", 0.1801, 0.0136, 0.899], ["Hf", 0.7368, 0.9039, 0.5967], ["O", 0.3031, 0.0517, 0.1072], ["Hf", 0.1717, 0.9469, 0.7172], ["Hf", 0.1695, 0.1361, 0.1817], ["Hf", 0.5606, 0.4861, 0.0381], ["Ge", 0.7025, 0.0235, 0.2954], ["O", 0.9909, 0.2259, 0.5431], ["O", 0.1414, 0.7194, 0.4555], ["O", 0.2787, 0.9063, 0.5753], ["O", 0.4415, 0.7583, 0.2261], ["Ge", 0.132, 0.6477, 0.8374], ["O", 0.2513, 0.7918, 0.0606], ["O", 0.8692, 0.3378, 0.2546], ["Hf", 0.8956, 0.6429, 0.6724], ["Hf", 0.3764, 0.2196, 0.619], ["O", 0.4038, 0.4631, 0.1325]]}, "structure_after_r2scan": {"lattice_angstrom": [[10.562, -0.209, -0.091], [-0.209, 11.144, -0.025], [-0.091, -0.025, 11.302]], "sites_fractional": [["O", 0.2559, 0.5389, 0.6063], ["O", 0.0924, 0.7728, 0.7522], ["O", 0.4842, 0.6718, 0.713], ["O", 0.5827, 0.8416, 0.5044], ["Hf", 0.6772, 0.0724, 0.0248], ["O", 0.3035, 0.9434, 0.34], ["O", 0.3664, 0.2037, 0.9263], ["O", 0.6458, 0.3945, 0.1681], ["O", 0.0655, 0.6436, 0.9794], ["Hf", 0.1913, 0.2071, 0.8488], ["Ge", 0.8162, 0.8236, 0.8891], ["Ge", 0.8104, 0.4056, 0.6201], ["O", 0.0504, 0.2988, 0.7571], ["O", 0.6823, 0.7461, 0.2743], ["Ge", 0.5042, 0.2658, 0.8684], ["O", 0.0486, 0.5444, 0.7432], ["O", 0.7431, 0.4957, 0.9919], ["Ge", 0.5678, 0.4479, 0.4918], ["Hf", 0.981, 0.046, 0.9695], ["O", 0.8473, 0.7443, 0.527], ["O", 0.3541, 0.5678, 0.341], ["O", 0.9519, 0.4639, 0.5637], ["O", 0.8913, 0.6909, 0.1231], ["O", 0.788, 0.9884, 0.9103], ["Hf", 0.4466, 0.8333, 0.6539], ["O", 0.2837, 0.5976, 0.8639], ["Hf", 0.8604, 0.7349, 0.3484], ["Hf", 0.6926, 0.3011, 0.3132], ["O", 0.15, 0.3227, 0.2324], ["O", 0.1415, 0.6187, 0.1976], ["O", 0.8314, 0.0687, 0.6127], ["O", 0.7811, 0.1539, 0.3811], ["O", 0.3409, 0.8855, 0.7995], ["O", 0.1494, 0.477, 0.4046], ["Hf", 0.3928, 0.5229, 0.7425], ["Ge", 0.2461, 0.6127, 0.4649], ["O", 0.3385, 0.1889, 0.2877], ["Ge", 0.9281, 0.186, 0.6938], ["Hf", 0.0581, 0.7923, 0.1145], ["Hf", 0.5186, 0.7238, 0.3872], ["Hf", 0.1233, 0.3932, 0.6131], ["O", 0.6011, 0.9274, 0.7061], ["Hf", 0.9475, 0.0833, 0.4551], ["O", 0.9663, 0.8592, 0.9604], ["O", 0.0452, 0.9613, 0.5547], ["Hf", 0.602, 0.8051, 0.1195], ["Hf", 0.3308, 0.9374, 0.9819], ["Hf", 0.1559, 0.8894, 0.4306], ["Hf", 0.027, 0.4752, 0.2536], ["O", 0.4934, 0.4271, 0.878], ["O", 0.8555, 0.1707, 0.0323], ["O", 0.8031, 0.2856, 0.7183], ["O", 0.0592, 0.9853, 0.1215], ["O", 0.2631, 0.3093, 0.4997], ["O", 0.4812, 0.4117, 0.6136], ["O", 0.8624, 0.6597, 0.8617], ["O", 0.8293, 0.8215, 0.7321], ["O", 0.7119, 0.3648, 0.494], ["O", 0.2492, 0.1195, 0.6968], ["O", 0.007, 0.0826, 0.7876], ["O", 0.0195, 0.8235, 0.292], ["O", 0.8069, 0.9387, 0.3985], ["Hf", 0.3266, 0.6342, 0.1557], ["Ge", 0.8935, 0.5887, 0.0014], ["O", 0.6143, 0.5857, 0.4435], ["Hf", 0.3031, 0.3692, 0.3324], ["O", 0.5081, 0.359, 0.3709], ["O", 0.7517, 0.5369, 0.6753], ["O", 0.1074, 0.1944, 0.0126], ["O", 0.9039, 0.569, 0.3361], ["O", 0.4494, 0.1159, 0.4953], ["O", 0.5025, 0.6497, 0.0528], ["O", 0.525, 0.9495, 0.0237], ["O", 0.631, 0.2446, 0.969], ["O", 0.6945, 0.7715, 0.9769], ["O", 0.5486, 0.9887, 0.3084], ["O", 0.5264, 0.2081, 0.7312], ["O", 0.74, 0.954, 0.1566], ["O", 0.6638, 0.1637, 0.1935], ["O", 0.0855, 0.0722, 0.3421], ["Ge", 0.4116, 0.063, 0.3535], ["Hf", 0.8057, 0.3388, 0.0747], ["O", 0.2809, 0.3485, 0.7388], ["O", 0.3759, 0.7194, 0.5022], ["O", 0.9598, 0.4538, 0.0691], ["O", 0.1785, 0.0109, 0.8966], ["Hf", 0.7399, 0.9053, 0.5971], ["O", 0.307, 0.0489, 0.1103], ["Hf", 0.1695, 0.9439, 0.718], ["Hf", 0.1701, 0.1341, 0.181], ["Hf", 0.5461, 0.4828, 0.0444], ["Ge", 0.7113, 0.0283, 0.2953], ["O", 0.0028, 0.229, 0.5523], ["O", 0.1264, 0.7147, 0.4662], ["O", 0.2783, 0.9066, 0.5801], ["O", 0.4395, 0.7654, 0.2279], ["Ge", 0.1323, 0.6456, 0.8386], ["O", 0.2512, 0.7924, 0.0609], ["O", 0.8665, 0.3422, 0.247], ["Hf", 0.9027, 0.6524, 0.6785], ["Hf", 0.3811, 0.2233, 0.616], ["O", 0.3834, 0.4612, 0.1386]]}, "run_times": ["r²SCAN and HSE06 on the channel's crystal in our DFT code (8 atoms): 8 s on 16 vCPUs (Intel Xeon).", "melt, quench and vibrations of the glass with PET-MAD, 6 runs (102 atoms): 838 to 933 s each on 4 vCPUs (Intel Xeon).", "r²SCAN relaxation of the glass in our DFT code, 6 runs (102 atoms): 213 to 309 s each on 16 vCPUs (AMD EPYC).", "levels of the glass in our DFT code, once with HSE06 and twice with dielectric-dependent PBE0, 6 runs (102 atoms): 456 to 827 s each on 16 vCPUs (AMD EPYC, Intel Xeon).", "melt and quench of the insulator on the channel with PET-MAD, 10 runs (279 atoms): 1,202 to 2,588 s each on 16 vCPUs (AMD EPYC, Intel Xeon).", "r²SCAN relaxation of the stack in our DFT code, 10 runs (375 atoms): 225 to 1,147 s each on 16 vCPUs (Intel Xeon)."]}